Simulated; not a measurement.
{"formula": "Sr4CoNbO8", "space_group": "Cmmm", "property": "lattice thermal conductivity", "of": {"temperature_K": 300}, "method": {"name": "the phonons' Boltzmann equation with three-phonon, four-phonon and isotope scattering, and wave-like tunnelling between branches, on forces from r²SCAN+U", "program": "The DFT code, phono3py 4.13 and FourPhonon 1.3, with our own scripts for the force constants", "known_error": "In our test of r²SCAN near 300 K on 44 crystals that are bonded in three dimensions, it lay typically 13% above single crystals' measured values and 50% above polycrystals', and one in ten was off by a factor of 2."}, "notes": ["The crystal is taken as perfectly ordered, and any mixing of its elements on one kind of site, as in a solid solution, would usually lower the conductivity, and greatly if their masses differ widely.", "The conductivity is a mean over directions, for the perfect lattice as it is at 0 K, whether or not that survives to this temperature.", "The force constants were fitted to the forces in 100 randomly displaced supercells, with Born charges found by perturbation theory with r²SCAN+U.", "The strongest bonds set the cubic forces' share, which says little of a loosely held atom.", "The carriers' medians are weighted by the heat that each mode carries, and that of the free path needn't be the product of the other two. These medians follow whichever modes still carry the heat, so more scattering can raise them.", "Branches are counted from the lowest at each wavevector.", "The phonons' mesh has 486 wavevectors, and a listed mode's share of the heat is that of all its equivalent wavevectors together. The modes nearest Γ also stand for the longer waves that the mesh misses, so their shares, and those of the lowest frequencies, depend on the mesh.", "Tunnelling between branches is in the conductivity, and is left out of the shares of the heat and of the medians.", "An element's sites are numbered in the order in which the structure lists them.", "Wavevectors q are in the reciprocal axes of the conventional cell. After ≡ comes the shortest equivalent one.", "The remaining notes are on the crystal's structure and ground state.", "In a compound of low-spin Fe, Co or Ni without moments, the gap in r²SCAN+U can be too wide as well as too narrow."], "values": {"conductivity_W_per_m_K": 6.7, "conductivity_by_axis_W_per_m_K": {"a": 7.2, "b": 5.8, "c": 7.1}, "isotopically_pure_conductivity_W_per_m_K": 6.7, "conductivity_in_100_nm_grains_W_per_m_K": 4.3, "conductivity_by_axis_within_one_100_nm_grain_W_per_m_K": {"a": 4.8, "b": 3.6, "c": 4.6}, "frequency_below_which_heat_is_carried_in_100_nm_grains_cm-1": {"50%": 93, "90%": 375}, "percent_of_heat_by_the_lowest_three_branches_in_100_nm_grains": 53, "lattice_thermal_diffusivity_mm2_per_s": 2.7, "isochoric_heat_capacity_MJ_per_m3_K": 2.49, "heat_carriers": {"median_free_path_nm": 55, "median_speed_km_per_s": 3.4, "median_lifetime_ps": 14, "percent_of_heat_capacity_that_carries_half_the_heat": 0.57}, "frequency_below_which_heat_is_carried_cm-1": {"50%": 69, "90%": 256}, "percent_of_heat_by_frequency_cm-1": {"0 to 50": 33, "50 to 100": 36, "100 to 150": 8, "150 to 200": 8, "200 to 250": 5, "250 to 300": 2, "300 to 350": 1, "350 to 400": 2, "400 to 450": 2, "over 450": 4}, "percent_of_heat_by_branch": {"1": 23, "2": 24, "3": 22, "4": 1, "5": 1, "6": 1, "7 to 42": 28}, "modes_that_carry_the_most_heat": [{"branch": 3, "at": "q = (1/9, 1/3, 1/9)", "equivalent_wavevectors": 8, "frequency_cm-1": 83, "speed_km_per_s": 6.0, "lifetime_ps": 13, "percent_of_heat": 3.7}, {"branch": 3, "at": "q = (1/9, 0, 1/9)", "equivalent_wavevectors": 4, "frequency_cm-1": 65, "speed_km_per_s": 6.3, "lifetime_ps": 21, "percent_of_heat": 3.5}, {"branch": 3, "at": "q = (1/9, 1/3, 0)", "equivalent_wavevectors": 4, "frequency_cm-1": 70, "speed_km_per_s": 6.0, "lifetime_ps": 18, "percent_of_heat": 3.1}, {"branch": 3, "at": "q = (0, 1/3, 1/9)", "equivalent_wavevectors": 4, "frequency_cm-1": 71, "speed_km_per_s": 6.0, "lifetime_ps": 17, "percent_of_heat": 3.0}, {"branch": 2, "at": "q = (1/9, 0, 0)", "equivalent_wavevectors": 2, "frequency_cm-1": 29, "speed_km_per_s": 4.1, "lifetime_ps": 73, "percent_of_heat": 2.8}, {"branch": 2, "at": "q = (0, 0, 1/9)", "equivalent_wavevectors": 2, "frequency_cm-1": 29, "speed_km_per_s": 4.1, "lifetime_ps": 72, "percent_of_heat": 2.8}, {"branch": 1, "at": "q = (1/9, 0, 0)", "equivalent_wavevectors": 2, "frequency_cm-1": 24, "speed_km_per_s": 3.5, "lifetime_ps": 92, "percent_of_heat": 2.6}, {"branch": 3, "at": "q = (0, 0, 1/9)", "equivalent_wavevectors": 2, "frequency_cm-1": 45, "speed_km_per_s": 6.4, "lifetime_ps": 26, "percent_of_heat": 2.5}], "heat_capacity_weighted_anharmonic_linewidth_percent_of_frequency": 1.9, "cubic_forces_at_classical_thermal_displacements_percent_of_harmonic": 14, "four_phonon_percent_of_heat_carrying_phonons_scattering": 8, "tunnelling_percent_of_conductivity": 6}, "structure": {"cell": {"a": 5.456, "b": 12.669, "c": 5.439}, "sites": [["Sr", "4i", 0, 0.3515, 0], ["Sr", "4j", 0, 0.1442, 0.5], ["Co", "2a", 0, 0, 0], ["Nb", "2c", 0.5, 0, 0.5], ["O", "4i", 0, 0.1575, 0], ["O", "4j", 0, 0.3399, 0.5], ["O", "8o", 0.2467, 0, 0.2468]], "relaxed_in": "r²SCAN+U (U = 2.3 eV on Co)", "starting_structure": "a calculated one from the Materials Project"}, "ground_state": {"method": "r²SCAN+U", "program": "dft", "energy_above_hull_meV_per_atom": 0, "magnetic_order": "none"}, "notes_on_the_results": {"notes": ["The conductivity would be 10% higher without four-phonon scattering, and 1% lower in the relaxation-time approximation.", "Our own correction for the longest sound waves, which phono3py's mesh samples poorly, gives 16% of the conductivity.", "The grains' walls are taken to scatter every phonon. The conductivity in grains includes 0.40 W/(m K) of tunnelling, which was calculated again with the walls' scattering added to the modes' widths. The values by axis within one grain include tunnelling.", "Tunnelling isn't calculated again for the mean values without four-phonon scattering and with one isotope of each element, but is held at 0.40 W/(m K).", "By the fitted force constants, the lowest optical mode at Γ is 106 cm⁻¹, moving the atoms mostly along c, with 90% of its kinetic energy on Sr (90% on Sr2); and the lowest mode of the waves that double the cell, at the zone-boundary point q = (1, 0, 0) ≡ (0, 1, 0), is 71 cm⁻¹, moving the atoms mostly along a, with 51% of its kinetic energy on Sr (33% on Sr2 and 18% on Sr1), 20% on Nb, 19% on O (13% on O3) and 10% on Co. A mode can be low because its atoms are heavy, so these shares needn't show which atom is held most loosely.", "A separate calculation of its harmonic spectrum, by frozen waves, found no imaginary mode at its own wavevectors."]}, "run_times": {"this_property": ["Drawing of randomly displaced supercells: 3 s on 4 vCPUs (AMD EPYC).", "r²SCAN+U single point, 58 runs: from 7 s (70 atoms, 4 k-points) to 15 s (42 atoms, 18 k-points) on 16 vCPUs, summing to 11 min.", "r²SCAN+U single point, 46 runs: from 12 s (42 atoms, 4 k-points) to 30 s (56 atoms, 6 k-points) on 4 vCPUs (AMD EPYC), summing to 14 min.", "r²SCAN+U DFPT permittivity and Born charges with their ground state (14 atoms, 96 k-points, further k-points of its own for the field's response): 18 s on 16 vCPUs (AMD EPYC).", "phono3py and FourPhonon, phonon Boltzmann transport with three-phonon scattering and randomly sampled four-phonon processes, after a fit of force constants to given forces (14 atoms, 486 three-phonon q-points): 3.1 min on 16 vCPUs (Intel Xeon).", "Together these used 4.7 vCPU-hours."]}}